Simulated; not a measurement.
{"formula": "La2Ag6Al9", "space_group": "P6/mmm", "property": "plasma frequency and Fermi velocity", "method": {"name": "r²SCAN", "program": "The DFT code and BoltzTraP2 26.3.1", "known_error": "In our tests on 28 metals, its plasma frequencies missed the measured ones by 13% in the median and were mostly too high, most of all in the magnets Fe and FeSn, at 1.7 and 2.6 times the measured."}, "notes": ["BoltzTraP2 interpolated the bands from 864 irreducible k-points. The sums over the Fermi surface are at 300 K, without spin–orbit coupling. The plasma frequency is Drude's, unscreened. All electrons are taken to have one mean free path λ, which isn't calculated. Correlations that make electrons heavier are left out."], "structure": {"cell": {"a": 5.548, "c": 13.194}, "sites": [["La", "2e", 0, 0, 0.3357], ["Ag", "2c", "1/3", "2/3", 0], ["Ag", "4h", "1/3", "2/3", 0.3323], ["Al", "3g", 0.5, 0, 0.5], ["Al", "6i", 0.5, 0, 0.1629]], "relaxed_in": "r²SCAN", "starting_structure": "a calculated one from the Alexandria database"}, "values": {"plasma_frequency_eV": 3.64, "rms_fermi_velocity_1e5_m_per_s": 6.08, "resistivity_times_mean_free_path_1e-16_ohm_m2": 23.8, "lowest_plasma_frequency_eV": 3.57, "highest_plasma_frequency_eV": 3.79, "resistivity_times_mean_free_path_along_best_axis_1e-16_ohm_m2": 22.4, "resistivity_times_mean_free_path_along_worst_axis_1e-16_ohm_m2": 27.0}, "ground_state": {"method": "r²SCAN", "program": "dft", "energy_above_hull_meV_per_atom": 101, "magnetic_order": "none"}, "notes_on_the_results": {"notes": ["The plasma frequency is 3.57 eV in the ab plane and 3.79 along c, with a root mean square of 3.64. On their own k-mesh, these sums have 0.28 states per eV and atom at the Fermi level.", "The resistivity times λ is 22.4 × 10⁻¹⁶ Ω m² in the ab plane and 27.0 along c, with a harmonic mean of 23.8."]}, "run_times": {"this_property": ["r²SCAN single point with band energies, 9 runs (17 atoms, 147 k-points): from 12 s (bands at 36 k-points) to 74 s (bands at 864 k-points) on 16 vCPUs (Intel Xeon), summing to 5.9 min.", "BoltzTraP2, band interpolation and Boltzmann transport, 5 runs (17 atoms): from 4 s (8 bands, 36 irreducible k-points) to 9 s (9 bands, 864 irreducible k-points) on 4 vCPUs (Intel Xeon), summing to 31 s.", "Together these used 96 vCPU-minutes."]}}